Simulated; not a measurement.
{"formula": "Mg2Ni3Rh", "space_group": "R-3m", "property": "surface energy and work function", "of": {"face": "(1 0 -1 1)", "terminations": ["Ni, with Mg at 0.49 Å beneath it as cut", "Mg, with Ni2Rh at 1.47 Å beneath it as cut"]}, "method": {"name": "r²SCAN on a slab", "program": "dft", "known_error": "In our r²SCAN tests on four faces of Fe and Ni, work functions were 0.25 to 1.0 eV too low, and Fe's mean surface energy matched measurement; other magnets' are untested."}, "notes": ["The slab was started in the crystal's magnetic order, and no other was tried at the face.", "The surface stress is rough: in our test on one face of a metal, it went from 0.8 to 1.9 N/m with the mesh and the thickness.", "The cut breaks 33.8 Mg–Ni (2.83 to 2.93 Å), 14.5 Mg–Mg (2.95 to 3.05 Å), 9.7 Mg–Rh (2.81 Å), 9.7 Ni–Ni (2.39 Å) and 4.8 Ni–Rh (2.47 Å) bonds per nm², for the two new faces together.", "The slab's two sides differ, so its energy and stress are their means, and any pair of numbers is in the order of the terminations.", "The slab is bare and stoichiometric. A learned potential (PET-OMat) chose its cut and starting positions, from which r²SCAN relaxed it, with its middle held. A reconstruction may have been missed, and no other thickness was tried."], "caution": "The crystal's structure or ground state is in some doubt; see the notes after the results.", "structure": {"cell": {"a": 4.774, "c": 12.324}, "sites": [["Mg", "6c", 0, 0, 0.3762], ["Ni", "9d", 0.5, 0, 0.5], ["Rh", "3a", 0, 0, 0]], "relaxed_in": "r²SCAN", "starting_structure": "a calculated one from the Alexandria database", "slab": {"atoms": 18, "thickness_A": 11.8, "surface_cell": {"a": 4.77, "b": 4.95, "gamma": 118.8}}}, "values": {"mean_surface_energy_J_per_m2": 1.83, "work_function_eV": [3.6, 3.18], "mean_tensile_surface_stress_averaged_over_directions_N_per_m": 1.5, "outer_atoms_move_out_from_slab_middle_A": [{"Ni": -0.07}, {"Mg": -0.22}]}, "ground_state": {"method": "r²SCAN", "program": "dft", "energy_above_hull_meV_per_atom": 29, "magnetic_order": "ferromagnetic", "kind_of_order_is_decided_in_this_method": false}, "notes_on_the_results": {"notes": ["Another cut of this face gives 1.82 J/m².", "The remaining notes are on the crystal's structure and ground state.", "The crystal lies 29 meV per atom above another structure of this formula, one built by analogy with a form of Mg₂Ni₃Al, in space group P6_3/mmc.", "The magnetic order is undecided, since the lowest states are too close to rank with confidence. DFT often gives a metal weak moments that the real one lacks, so this one's may not be real."]}, "run_times": {"this_property": ["The learned potential PET-OMat, first guess at the structure, which DFT may not use (6 atoms): 8 s on 4 vCPUs (AMD EPYC).", "The learned potential PET-OMat, screening and relaxations of candidate slabs, 4 runs (at most 96 atoms): from 35 s (1 face) to 3.0 min (12 faces) on 16 vCPUs, summing to 5.0 min.", "r²SCAN relaxation in a fixed cell, 6 runs (spin-polarised, cell with vacuum, 4 steps): from 20 s (18 atoms, 64 k-points) to 2.2 min (36 atoms, 40 k-points) on 16 vCPUs, summing to 8.1 min.", "r²SCAN single point, 18 runs (spin-polarised): from 29 s (6 atoms, 2,304 k-points) to 2.5 min (36 atoms, 84 k-points, cell with vacuum) on 16 vCPUs (AMD EPYC), summing to 23 min.", "Together these used 9.7 vCPU-hours.", "These runs were for 6 cuts of its faces together."]}}